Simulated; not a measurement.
{"formula": "YAuGe", "space_group": "P6_3mc", "property": "optical response and colour of a metal", "method": {"name": "r²SCAN", "program": "dft", "known_error": "In our tests on 21 metals, its reflectance near 633 nm missed the measured one by 4 percentage points in the median, but by 19 to 28 in copper, TiN and AuAl₂, and in an earlier test by 38 in VN."}, "notes": ["The spectrum is that of independent particles, without local fields or spin–orbit coupling. The free electrons' damping isn't calculated, but taken as 0.1 eV. The transitions between bands are smeared by 0.1 eV, and their lifetimes, which would smooth peaks and dips, are left out.", "A reflectance is a flat surface's at normal incidence, and the colour is that of its mirror reflection in daylight. They and ε are means over polarisations. The film is free-standing and has that mean ε, and the sunlight is AM1.5G. The sphere is far smaller than the wavelength, and a value for a range is a mean over photon energy.", "r²SCAN puts the filled d bands of Au too high, so any transitions from them begin too low, in a true metal by some tenths of an eV."], "caution": "Some of these results are doubtful; see the notes after them.", "values": {"unscreened_plasma_energy_of_free_electrons_eV": null, "polarisation_of_plasmon_and_onset": "none, as they are those of the mean ε", "lowest_plasmon_eV": null, "interband_onset_eV": null, "reflectance_percent": {"450 nm": 57, "550 nm": 64, "633 nm": 61, "650 nm": 60}, "permittivity_at_633_nm": {"ε1": 16, "ε2": 43}, "interband_ε2": {"0.5 eV": 13, "0.75 eV": 11, "1 eV": 11, "1.25 eV": 14, "1.5 eV": 19, "2 eV": 43, "3 eV": 12, "5 eV": 8.5}, "colour_CIELAB": {"L*": 84, "a*": -4, "b*": 5, "C*": 6}, "sunlight_absorbed_by_an_opaque_piece_percent": 46, "daylight_through_a_10_nm_film_percent": 13, "width_of_hyperbolic_range_eV": 0.0, "absorption_of_a_small_sphere_in_water_um2_per_um3": {"400 to 700 nm": 13, "700 to 1350 nm": 1.8}, "mean_interband_ε2_from_800_to_2500_nm": 13}, "structure": {"cell": {"a": 4.422, "c": 7.414}, "sites": [["Y", "2a", 0, 0, 0], ["Au", "2b", "1/3", "2/3", 0.2163], ["Ge", "2b", "1/3", "2/3", 0.7914]], "relaxed_in": "r²SCAN", "starting_structure": "a measured one from the Crystallography Open Database"}, "ground_state": {"method": "r²SCAN", "program": "dft", "energy_above_hull_meV_per_atom": 0, "magnetic_order": "none"}, "notes_on_the_results": {"notes": ["In this method it is a semimetal, whose few free carriers depend on how the Fermi level is smeared. Their plasma energy comes out about 1.2 eV (1.4 across c and 0.8 along c), which is too rough to count as a value, and the plasmon gets none either.", "Up to 8 eV, the mean ε₂ of the transitions between bands has a local peak of 43 at 2.0 eV. It is already over 1 at 0.3 eV, the lowest energy that is looked at, so no onset is given.", "At 633 nm, by axis, ε is 20 + 34i across c and 8.9 + 59i along c. Depending on the polarisation, it reflects 58% across c and 68% along c, a contrast of 10 points.", "The absorption of a small sphere of it in water has no strong, clear peak between 0.5 and 5 eV, but rises to 60 μm² per μm³ by 5 eV. The sphere's plasmon needs ε₁ near −3.5 and a small ε₂.", "From 2.95 eV to 3.82 eV, ε₁ is negative for one polarisation and positive for another, and that is the widest of several such stretches. But to count as hyperbolic it has to be larger in size than ε₂ in both, and no such range is 0.05 eV wide. Within that stretch it comes nearest at 3.39 eV, where ε is 2.9 + 13i across c and −1.6 + 6.5i along c.", "The remaining notes are on the crystal's structure and ground state.", "Learned potentials relaxed some other structures of this formula and put them higher, and DFT didn't calculate them, so one may still be lower.", "Spin–orbit coupling takes the ground state's density of states at the Fermi level from 0.13 to 0.10 per eV per atom."]}, "run_times": {"this_property": ["r²SCAN single point with independent-particle optics (6 atoms, 600 k-points, 47 empty bands): 13 min on 4 vCPUs (AMD EPYC)."]}}